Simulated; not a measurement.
{"formula": "La6Sn2Si", "space_group": "Amm2", "property": "electric field gradients and quadrupole couplings", "method": {"name": "r²SCAN", "program": "dft", "known_error": "These runs use the DFT code's usual PAW data, as the ground state did."}, "notes": ["The gradients are for atoms at rest. Vzz is the tensor's principal value of largest size. A coupling is the size of eQVzz/h, for the isotope's tabulated quadrupole moment Q (Stone, IAEA, INDC(NDS)-0833, 2021). A site's number counts its element's sites in the structure's order.", "Spin–orbit coupling is left out, which can move the gradients at and beside Sn. In our tests it moved some heavy elements' by next to nothing, and Bi's in Bi₂Se₃ by over half.", "The gradients are those of the magnetic state, whose order, uneven filling of the orbitals or slight distortion can give a site a gradient or an asymmetry that the structure's symmetry forbids. Where it makes a site's atoms differ, the largest is given. An NQR line leaves out the hyperfine field of that order, which would split it."], "caution": "Some of these results are doubtful; see the notes after them.", "structure": {"cell": {"a": 4.535, "b": 14.713, "c": 8.687}, "sites": [["La", "2a", 0, 0, 0], ["La", "2b", 0.5, 0, 0.2673], ["La", "4d", 0, 0.1052, 0.5867], ["La", "4e", 0.5, 0.2007, 0.9264], ["Sn", "4d", 0, 0.1816, 0.2185], ["Si", "2b", 0.5, 0, 0.7614]], "relaxed_in": "r²SCAN", "starting_structure": "a calculated one from the Alexandria database"}, "values": {"sites": {"La1": {"Vzz_1e21_V_per_m2": 1.38, "asymmetry": 0.16, "Vzz_axis": "along b", "isotope": "139La", "quadrupole_coupling_size_MHz": 6.85, "highest_NQR_line_MHz": 1.46}, "La2": {"Vzz_1e21_V_per_m2": 17.7, "asymmetry": 0.94, "Vzz_axis": "along c", "isotope": "139La", "quadrupole_coupling_size_MHz": 88.3, "highest_NQR_line_MHz": 17.1}, "La3": {"Vzz_1e21_V_per_m2": 14.0, "asymmetry": 0.57, "Vzz_axis": "towards a neighbouring Sn", "isotope": "139La", "quadrupole_coupling_size_MHz": 69.5, "highest_NQR_line_MHz": 14.4}, "La4": {"Vzz_1e21_V_per_m2": -7.94, "asymmetry": 0.95, "Vzz_axis": "at 88° to its shortest bond (to Si)", "isotope": "139La", "quadrupole_coupling_size_MHz": 39.6, "highest_NQR_line_MHz": 7.66}, "Sn": {"Vzz_1e21_V_per_m2": 3.81, "asymmetry": 0.92}, "Si": {"Vzz_1e21_V_per_m2": 2.37, "asymmetry": 0.25}}}, "ground_state": {"method": "r²SCAN", "program": "dft", "energy_above_hull_meV_per_atom": 40, "magnetic_order": "ferromagnetic", "kind_of_order_is_decided_in_this_method": false}, "notes_on_the_results": {"notes": ["At Sn and Si, a coarser mesh of k-points may change the gradient by up to a quarter, or by 0.04 × 10²¹ V/m² where it is small.", "Where the asymmetry is near 1, Vzz's sign and axis say little.", "The remaining notes are on the crystal's structure and ground state.", "Started from a learned potential's guess instead, DFT relaxes the crystal into another form, with space group P-62m and 33.39 Å³ per atom, which is 40 meV per atom lower.", "The crystal lies 40 meV per atom above another structure of this formula, one from Alexandria in space group P-62m.", "The magnetic order is undecided, since a rougher run with opposed spins, which are slight within the atomic spheres, ended near or below parallel spins and wasn't followed up. DFT often gives a metal weak moments that the real one lacks, so this one's may not be real."]}, "run_times": {"this_property": ["r²SCAN single point with electric field gradients (9 atoms, 1,440 k-points, spin-polarised): 11 min on 16 vCPUs (Intel Xeon).", "r²SCAN single point with electric field gradients on a coarser k-mesh as a check (9 atoms, 720 k-points, spin-polarised): 5.9 min on 16 vCPUs (Intel Xeon).", "Together these used 4.6 vCPU-hours."]}}